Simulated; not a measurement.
{"reaction": "[In(H₂O)₆]³⁺ + C₆H₅N₃ ⇌ [In(C₆H₅N₃)(H₂O)₅]³⁺ + H₂O", "what": "Binding of C₆H₅N₃, to give In(III) with 1 × benzotriazole, at a net charge of +3", "ligand": {"name": "benzotriazole", "as_a_neutral_molecule": "C₆H₅N₃", "SMILES_without_its_movable_protons,_and_with_its_donors_numbered": "c12ccccc1[n-:1][n:2][n:3]2"}, "about": "An equilibrium in water at 25 °C and infinite dilution, of the sort that decides what wet etches, cleans and polishes dissolve and keep in solution. A complex here has one central atom, and is given in its lowest form found, with whatever number of bound waters that has. Ions and ligands are crossed to fill series, so many of these species would really precipitate, polymerise or react further, or form too slowly to be seen, and none of that is considered.", "series": ["Binding of C₆H₅N₃, to give M(III) with 1 × benzotriazole, at a net charge of +3", "Binding of L, with a charge of 0, to give In(III) with 1 × L, at a net charge of +3", "Binding of C₆H₅N₃, to give In(III) with n × benzotriazole, at a net charge of +3"], "method": {"solvent": "There are two models of the water, both inside a continuum. The fuller one gives each solute 12 explicit outer waters, beyond any that are bound to its centre. The other has no outer waters. The continuum has no hydrogen bonds, and hydrates small or highly charged ions too weakly, so without outer waters a reaction that neutralises charge is often too favourable by many powers of ten.", "structures": "The learned potential OrbMol-v2, with a cheap continuum and corrections from DFT, searched the number of bound waters, the donors, the protons' places, the shape and the conformation. The lowest forms were then relaxed in B3LYP-D4 by PySCF, in C-PCM water with SMD's radii, with def2-SVP on H to F, def2-TZVP on heavier atoms (less the main groups' f functions), and diffuse functions on N, chalcogens and halogens. They were ranked by their free energy in ωB97M-V, the main method, less 8 kJ/mol for each bound water, which is our estimate of its gain from outer waters. The lowest was given outer waters, as were any close second and any likely form with one or two more bound waters, which may last only among outer ones. The lowest of those was then taken, by that method and the potential's vibrations, or by DFT's own where those were in doubt. It's used in every method. The model with no outer waters uses the form from which that cluster was begun, which needn't be its own lowest. Except under its clusters, a species is described below as it is with no outer waters.", "outer_waters": "The learned potential searched about 250 arrangements of the outer waters on that form, and B3LYP-D4 relaxed the whole of the likeliest cluster in which the solute keeps its protons and ligands. Its vibrations are from one-sided differences of DFT's forces, less the potential's estimate of their anharmonic error. A solute X has the chemical potential of X(H₂O)₁₂, less that of (H₂O)₁₂ at a twelfth of the liquid's concentration. One minimum so stands for the liquid's many arrangements. Bound waters may come off as it relaxes, which leaves more than 12 outer ones, and those further ones are subtracted at water's own chemical potential. The solute's conformation isn't searched again among the waters, so it may keep an inner hydrogen bond that they would really open. A free ligand, or an ion with only water's ligands, usually has the mean of two or three independent searches. Any CCSD(T) value with outer waters is ωB97M-V's, plus what CCSD(T) changes in the reaction without them, in which each proton is for this counted as H₃O⁺ less H₂O. There is none if a species has another form among the waters.", "free_energies": "All methods share the terms for nuclear motion: a rigid rotor with B3LYP-D4's unscaled harmonic vibrations, from differences of its forces, with Grimme's free-rotor entropy for modes under about 100 cm⁻¹. Small imaginary wavenumbers, which waters' nearly free turns often give, count as real. The terms include the spin's multiplicity and the symmetry number, which for a complex and its clusters is that of its donors on the nearest ideal polyhedron, halved if it's chiral and its ligand isn't. A linear complex has the whole molecule's, if that is larger. Other forms, conformers and orbital degeneracy aren't counted. Solutes are at 1 mol/L, and water is the pure liquid.", "energies": "Final energies are single points by PySCF, in the def2-TZVPD basis with density fitting, in SMD's continuum of water at 25 °C, with SMD18's radii for Br and I and at least 2 Å for each metal. Elements past Kr have def2's scalar-relativistic core potentials, and there is no other relativity, no spin–orbit coupling and no counterpoise correction. The second continuum is C-PCM, with 1.2 times the van der Waals radii (1.32 Å for H, and at least 2.4 Å for metals) and no surface tensions. The values in a vacuum are on the same structures. There most ions with two or more negative charges don't bind their last electrons, which only the basis holds in.", "water": "With outer waters, a water molecule's chemical potential is the step from (H₂O)₁₂ to (H₂O)₁₃, by the means of about 16 searches of each. Without them, it's that of one molecule in the continuum, at 55.34 mol/L.", "properties": "Charges, spins and Wiberg's bond orders are of ωB97M-V's orbitals in SMD, in intrinsic atomic orbitals that are built on the free atoms' Hartree–Fock orbitals. The frontier levels are that calculation's too, where the lowest empty one is often a diffuse state, and the dipole is about the centre of mass.", "tests": "Of 464 species that were searched again with twice the starts, 13 came out over 14 kJ/mol lower with outer waters, which is 2.5 powers of ten in a constant, and 13 as much higher. The largest fall was 25 kJ/mol. Of 925 searches of outer waters on ions that had several, 1 ended over 25 kJ/mol above their middle one, or the lower of two. Such a stray is left out, but wouldn't be noticed in a complex with a ligand, which nearly always has only one. In 189 reactions with no outer waters, ωB97M-V/def2-QZVPPD was 2.9 kJ/mol from the main method on average (4.2% of their free energies' mean size). In 189 reactions with no outer waters, ωB97M-V by Psi4 was 0.9 kJ/mol from the main method on average (1.3% of their free energies' mean size).", "runs": "The runs below include those on rival forms, whose warnings needn't apply to the forms that are used."}, "results": [{"model": "with 12 outer waters", "equation": "[In(H₂O)₆]³⁺ + C₆H₅N₃ ⇌ [In(C₆H₅N₃)(H₂O)₅]³⁺ + H₂O", "known_error": "Against 553 binding constants that were measured, or follow from measured constants, ωB97M-V's values with 12 outer waters were 2.5 powers of ten off on average (50% of their mean size), with a mean error of +1.8. The other methods' average misses were: PBE0-D3(BJ) 3.3, r²SCAN-D4 2.9, CCSD(T) 2.5 (on 131). Between like-charged cases that differ only in the ion or the ligand, the 2741 changes were off by 67% of their measured mean size, and 92% of the 1754 of a power of ten or more had the right sign. Within one oxidation state, the 2708 changes were off by 67% of their measured mean size, and 92% of the 1736 of a power of ten or more had the right sign. The check of ωB97M-V, whose marks were 2 powers of ten, 50% and 85%, was missed. For the 270 with a ligand that we class, like this one, as binding by one donor, the mean error was +0.3, with a standard deviation of 1.9. For the 17 with this ion, the mean error was +0.4, with a standard deviation of 2.4. Too few have this case's charges or this ligand to give an error for those.", "scatter": "Independent searches of one solute's outer waters scatter by about 6 kJ/mol, which here is a standard deviation of about 1.4 in the value.", "log₁₀ K of binding": {"ωB97M-V": 0.9, "PBE0-D3(BJ)": 0.7, "r²SCAN-D4": 0.5}, "agreement": "The 3 methods agree in sign, and span 0.4. They share the structures and the model of the water, whose errors aren't in that spread."}, {"model": "with no outer waters", "equation": "[In(H₂O)₆]³⁺ + C₆H₅N₃ ⇌ [In(C₆H₅N₃)(H₂O)₅]³⁺ + H₂O", "known_error": "Against 553 binding constants that were measured, or follow from measured constants, ωB97M-V's values with no outer waters were 9.3 powers of ten off on average (185% of their mean size), with a mean error of +9.3. The other methods' average misses were: PBE0-D3(BJ) 10.0, r²SCAN-D4 10.1, LC-ωPBE-D3(BJ) 10.4, CCSD(T) 9.1 (on 188). Between like-charged cases that differ only in the ion or the ligand, the 2741 changes were off by 121% of their measured mean size, and 93% of the 1754 of a power of ten or more had the right sign. Within one oxidation state, the 2708 changes were off by 120% of their measured mean size, and 93% of the 1736 of a power of ten or more had the right sign. The check of ωB97M-V, whose marks were 2 powers of ten, 50% and 85%, was missed. For the 270 with a ligand that we class, like this one, as binding by one donor, the mean error was +6.9, with a standard deviation of 5.1. For the 17 with this ion, the mean error was +11.2, with a standard deviation of 5.1. Too few have this case's charges or this ligand to give an error for those.", "log₁₀ K of binding": {"ωB97M-V": 0.4, "PBE0-D3(BJ)": 1.2, "r²SCAN-D4": 0.4, "LC-ωPBE-D3(BJ)": 1.6}, "agreement": "The 4 methods agree in sign, and span 1.2. They share the structures and the model of the water, whose errors aren't in that spread.", "in_another_continuum": {"ωB97M-V in C-PCM": 2.0}}], "free_energy's_parts_kJ_per_mol": {"ωB97M-V energy in a vacuum": -260.5, "ωB97M-V SMD solvation": 233.3, "B3LYP-D4 nuclear motion, with spin and symmetry": 24.9, "total with no outer waters": -2.3, "ωB97M-V change to the model with outer waters": -2.8, "total with 12 outer waters": -5.1}, "species": [{"species": "[In(H₂O)₆]³⁺", "spin": "singlet", "coordination_number": 6, "shape": "octahedral", "bonds_to_the_centre": [{"donor": "H₂O", "B3LYP-D4_lengths_Å": [2.191, 2.192, 2.193, 2.193, 2.197, 2.199], "ωB97M-V_bond_orders": [0.33, 0.33, 0.33, 0.33, 0.33, 0.33]}], "ωB97M-V_charges_e": {"In": 1.79, "H₂O, on average": 0.2}, "most_positive_proton": {"on": "O", "ωB97M-V_charge_e": 0.451, "B3LYP-D4_bond_length_Å": 0.974}, "ωB97M-V_levels_eV": {"highest filled": -13.05, "lowest empty": -0.287}, "ωB97M-V_dipole_D": 6.04, "ωB97M-V_SMD_solvation_energy_kJ_per_mol": -1974.4, "B3LYP-D4_zero_point_energy_kJ_per_mol": 389.9, "symmetry_number": 24, "searched": {"relaxations by the learned potential": 264, "constitutions ranked by DFT": 9, "forms that DFT began to relax": 6}, "other_forms": [{"form": "[In(H₂O)₇]³⁺", "spin": "singlet", "shape": "capped trigonal prismatic", "donors": {"H₂O": 7}, "free_energy_above_it_with_no_outer_waters_kJ_per_mol": {"ωB97M-V": 15.3, "PBE0-D3(BJ)": 21.7, "r²SCAN-D4": 11.4, "LC-ωPBE-D3(BJ)": 23.9}}, {"form": "[In(H₂O)₈]³⁺", "spin": "singlet", "shape": "square antiprismatic", "donors": {"H₂O": 8}, "free_energy_above_it_with_no_outer_waters_kJ_per_mol": {"ωB97M-V": 23.5, "PBE0-D3(BJ)": 35.5, "r²SCAN-D4": 18.6, "LC-ωPBE-D3(BJ)": 40.1}}], "forms_compared_with_outer_waters": {"about": "Each is from its own search, and as DFT left it. Their free energies are by ωB97M-V and the learned potential's vibrations, and are unsure by about 10 kJ/mol. ", "forms": [{"form": "[In(H₂O)₆]³⁺", "spin": "singlet", "shape": "octahedral", "donors": {"H₂O": 6}, "free_energy_kJ_per_mol": 0}, {"form": "[In(H₂O)₈]³⁺", "spin": "singlet", "shape": "dodecahedral", "donors": {"H₂O": 8}}]}, "its_clusters_with_outer_waters": [{"hydrogen_bonds_given_to_the_outer_waters": 12, "hydrogen_bonds_taken_from_them": 3, "ωB97M-V_charge_on_them_e": 0.91, "B3LYP-D4_bonds_to_the_centre_Å": {"H₂O": [2.196, 2.199, 2.2, 2.203, 2.204, 2.215]}, "ωB97M-V_chemical_potential_less_that_with_no_outer_waters_kJ_per_mol": -68.6}, {"hydrogen_bonds_given_to_the_outer_waters": 12, "hydrogen_bonds_taken_from_them": 2, "ωB97M-V_charge_on_them_e": 0.98, "B3LYP-D4_bonds_to_the_centre_Å": {"H₂O": [2.168, 2.185, 2.198, 2.198, 2.219, 2.233]}, "ωB97M-V_chemical_potential_less_that_with_no_outer_waters_kJ_per_mol": -74.7}]}, {"species": "C₆H₅N₃", "spin": "singlet", "the_ligands'_movable_protons_are_on": {"ring N (like atom 1)": 1}, "most_positive_proton": {"on": "N", "ωB97M-V_charge_e": 0.377, "B3LYP-D4_bond_length_Å": 1.019}, "ωB97M-V_most_negative_donor's_charge_e": -0.27, "ωB97M-V_levels_eV": {"highest filled": -8.981, "lowest empty": 0.652}, "ωB97M-V_dipole_D": 5.94, "ωB97M-V_SMD_solvation_energy_kJ_per_mol": -43.2, "B3LYP-D4_zero_point_energy_kJ_per_mol": 279.1, "symmetry_number": 1, "searched": {"relaxations by the learned potential": 176, "constitutions ranked by DFT": 2, "forms that DFT began to relax": 2}, "its_clusters_with_outer_waters": [{"hydrogen_bonds_given_to_the_outer_waters": 1, "hydrogen_bonds_taken_from_them": 2, "ωB97M-V_charge_on_them_e": -0.08, "ωB97M-V_chemical_potential_less_that_with_no_outer_waters_kJ_per_mol": 19.0}, {"hydrogen_bonds_given_to_the_outer_waters": 1, "hydrogen_bonds_taken_from_them": 2, "ωB97M-V_charge_on_them_e": -0.08, "ωB97M-V_chemical_potential_less_that_with_no_outer_waters_kJ_per_mol": 19.6}, {"hydrogen_bonds_given_to_the_outer_waters": 1, "hydrogen_bonds_taken_from_them": 2, "ωB97M-V_charge_on_them_e": -0.07, "ωB97M-V_chemical_potential_less_that_with_no_outer_waters_kJ_per_mol": 11.4}]}, {"species": "[In(C₆H₅N₃)(H₂O)₅]³⁺", "spin": "singlet", "coordination_number": 6, "shape": "octahedral", "opposite_each_other": ["H₂O and H₂O", "H₂O and H₂O", "H₂O and ring N (like atom 1) of C₆H₅N₃"], "bonds_to_the_centre": [{"donor": "ring N (like atom 1) of C₆H₅N₃", "B3LYP-D4_lengths_Å": [2.195], "ωB97M-V_bond_orders": [0.41]}, {"donor": "H₂O", "B3LYP-D4_lengths_Å": [2.207, 2.21, 2.211, 2.213, 2.214], "ωB97M-V_bond_orders": [0.31, 0.32, 0.32, 0.32, 0.32]}], "ωB97M-V_charges_e": {"In": 1.7, "C₆H₅N₃": 0.32, "H₂O, on average": 0.2}, "the_ligands'_movable_protons_are_on": {"ring N (like atom 1)": 1}, "most_positive_proton": {"on": "O", "ωB97M-V_charge_e": 0.449, "B3LYP-D4_bond_length_Å": 0.974}, "ωB97M-V_levels_eV": {"highest filled": -9.532, "lowest empty": -0.109}, "ωB97M-V_dipole_D": 16.51, "ωB97M-V_SMD_solvation_energy_kJ_per_mol": -1753.6, "B3LYP-D4_zero_point_energy_kJ_per_mol": 613.0, "symmetry_number": 4, "searched": {"relaxations by the learned potential": 660, "constitutions ranked by DFT": 39, "forms that DFT began to relax": 13}, "other_forms": [{"form": "[In(C₆H₅N₃)(H₂O)₆]³⁺", "spin": "singlet", "shape": "pentagonal bipyramidal", "donors": {"ring N (like atom 1) of C₆H₅N₃": 1, "H₂O": 6}, "the_ligands'_movable_protons_are_on": {"ring N (like atom 1)": 1}, "free_energy_above_it_with_no_outer_waters_kJ_per_mol": {"ωB97M-V": 17.1, "PBE0-D3(BJ)": 21.9, "r²SCAN-D4": 14.5, "LC-ωPBE-D3(BJ)": 25.5}}, {"form": "[In(C₆H₅N₃)(H₂O)₇]³⁺", "spin": "singlet", "shape": "square antiprismatic", "donors": {"ring N (like atom 1) of C₆H₅N₃": 1, "H₂O": 7}, "the_ligands'_movable_protons_are_on": {"ring N (like atom 1)": 1}, "free_energy_above_it_with_no_outer_waters_kJ_per_mol": {"ωB97M-V": 32.1, "PBE0-D3(BJ)": 44.6, "r²SCAN-D4": 27.7, "LC-ωPBE-D3(BJ)": 48.5}}], "B3LYP-D4_harmonic_wavenumbers_cm⁻¹": "33 44 58 80 86 99 101 116 120 124 127 136 143 149 156 165 168 199 225 295 318 334 370 376 389 443 446 468 481 487 493 496 550 578 651 673 674 678 692 704 713 721 772 792 800 882 917 989 1015 1034 1063 1132 1148 1201 1268 1314 1328 1357 1430 1432 1485 1544 1576 1579 1580 1594 1605 1649 1678 3198 3208 3225 3229 3558 3713 3715 3718 3719 3722 3788 3788 3791 3792 3792", "B3LYP-D4_atoms_Å": "In 0.000 0.000 0.000; C -4.262 0.742 0.745; C -5.367 0.882 1.599; C -5.107 0.721 2.951; C -3.804 0.432 3.442; C -2.714 0.294 2.598; C -2.968 0.456 1.224; N -2.156 0.394 0.114; N -2.849 0.618 -0.970; N -4.097 0.825 -0.610; H -6.363 1.105 1.216; H -5.927 0.818 3.667; H -3.663 0.316 4.519; H -1.713 0.072 2.969; O 0.467 1.333 1.701; O -0.226 -1.472 -1.637; O 2.167 -0.412 -0.137; O 0.292 1.604 -1.498; O -0.147 -1.686 1.417; H -4.799 1.016 -1.328; H 1.267 1.876 1.587; H -0.241 1.942 1.977; H -0.916 -1.277 -2.296; H 0.589 -1.648 -2.140; H 2.587 -0.694 0.695; H 2.700 0.331 -0.472; H 0.769 2.390 -1.176; H 0.739 1.332 -2.319; H 0.103 -2.552 1.049; H 0.361 -1.582 2.241", "forms_compared_with_outer_waters": {"about": "Each is from its own search, and as DFT left it. Their free energies are by ωB97M-V and the learned potential's vibrations, and are unsure by about 10 kJ/mol. ", "forms": [{"form": "[In(C₆H₅N₃)(H₂O)₅]³⁺", "spin": "singlet", "shape": "octahedral", "donors": {"ring N (like atom 1) of C₆H₅N₃": 1, "H₂O": 5}, "the_ligands'_movable_protons_are_on": {"ring N (like atom 1)": 1}, "free_energy_kJ_per_mol": 0}, {"form": "[In(C₆H₅N₃)(H₂O)₆]³⁺", "spin": "singlet", "shape": "capped trigonal prismatic", "donors": {"ring N (like atom 1) of C₆H₅N₃": 1, "H₂O": 6}, "the_ligands'_movable_protons_are_on": {"ring N (like atom 1)": 1}, "free_energy_kJ_per_mol": 29}]}, "its_clusters_with_outer_waters": [{"hydrogen_bonds_given_to_the_outer_waters": 11, "hydrogen_bonds_taken_from_them": 3, "ωB97M-V_charge_on_them_e": 0.83, "B3LYP-D4_bonds_to_the_centre_Å": {"ring N (like atom 1) of C₆H₅N₃": [2.231], "H₂O": [2.172, 2.208, 2.21, 2.226, 2.231]}, "ωB97M-V_chemical_potential_less_that_with_no_outer_waters_kJ_per_mol": -66.7}], "the_first_cluster's_B3LYP-D4_atoms_Å": "In 0.000 0.000 0.000; C -4.125 1.177 1.090; C -5.127 1.461 2.034; C -4.778 1.273 3.362; C -3.485 0.817 3.746; C -2.497 0.539 2.816; C -2.840 0.731 1.464; N -2.140 0.558 0.295; N -2.901 0.858 -0.724; N -4.080 1.227 -0.274; H -6.117 1.806 1.733; H -5.515 1.476 4.142; H -3.272 0.683 4.808; H -1.508 0.187 3.106; O 0.476 1.428 1.615; O -0.662 -1.644 -1.257; O 2.176 -0.170 -0.439; O 0.110 1.583 -1.568; O 0.106 -1.540 1.581; H -4.829 1.507 -0.956; H 1.108 1.033 2.264; H 0.782 2.346 1.380; H -1.214 -1.350 -2.041; H 0.019 -2.297 -1.577; H 2.715 -0.684 0.244; H 2.548 0.745 -0.499; H 0.995 2.025 -1.486; H 0.100 1.212 -2.499; H 0.595 -2.351 1.263; H 0.641 -1.196 2.339; O 1.618 -3.558 0.681; H 1.538 -3.596 -0.303; H 1.501 -4.465 1.001; O -2.138 -0.586 -3.180; H -2.491 0.083 -2.560; H -1.383 -0.147 -3.630; O 1.919 -0.250 3.168; H 2.148 -0.289 4.108; H 2.644 -0.704 2.672; O 1.102 3.906 0.844; H 1.217 4.609 1.501; H 0.247 4.084 0.373; O 6.116 -2.062 1.078; H 6.645 -1.256 1.188; H 6.360 -2.393 0.199; O 0.286 0.479 -3.982; H 0.531 1.059 -4.719; H 1.072 -0.094 -3.799; O -1.233 3.857 -0.539; H -1.412 4.532 -1.212; H -0.937 3.068 -1.040; O 1.258 -3.333 -2.029; H 1.038 -4.054 -2.639; H 1.781 -2.670 -2.544; O 2.353 -1.082 -3.065; H 3.243 -1.004 -3.441; H 2.412 -0.722 -2.150; O -6.045 1.952 -2.046; H -5.844 2.766 -2.534; H -6.201 1.285 -2.734; O 2.590 2.469 -0.910; H 3.231 2.916 -1.483; H 2.272 3.134 -0.256; O 3.434 -1.596 1.357; H 4.400 -1.774 1.240; H 2.958 -2.442 1.197"}], "run_times": ["a search by a learned potential (OrbMol-v2, with a cheap continuum), with single points by B3LYP-D4 in C-PCM water in PySCF, 3 runs (3 to 25 atoms): 18 to 179 s each on 8 vCPUs (AMD EPYC).", "relaxation of the likeliest forms by B3LYP-D4 in C-PCM water, in PySCF, 2 runs (19 to 25 atoms): 99 to 591 s each on 8 vCPUs (AMD EPYC, Intel Xeon).", "a search by a learned potential (OrbMol-v2, with a cheap continuum), with single points and forces by B3LYP-D4 in C-PCM water in PySCF (25 atoms): 411 s on 8 vCPUs (AMD EPYC).", "relaxation of the likeliest forms by B3LYP-D4 in C-PCM water, in PySCF, 2 runs (3 to 14 atoms): 17 to 103 s each on 4 vCPUs (AMD EPYC).", "vibrations by B3LYP-D4 in C-PCM water, in PySCF, 2 runs (3 to 14 atoms): 5 to 401 s each on 4 vCPUs (AMD EPYC).", "def2-TZVPD single points in PySCF, in four functionals in SMD water, and in ωB97M-V also in C-PCM and a vacuum, 6 runs (3 to 25 atoms): 11 to 590 s each on 4 vCPUs (AMD EPYC, Intel Xeon).", "vibrations by B3LYP-D4 in C-PCM water, in PySCF, 4 runs (19 to 30 atoms): 238 to 1,381 s each on 16 vCPUs (AMD EPYC, Intel Xeon).", "a search of outer waters by a learned potential (OrbMol-v2, with a cheap continuum), 9 runs (50 to 72 atoms): 778 to 1,774 s each on 32 vCPUs (AMD EPYC, Intel Xeon).", "relaxation with outer waters by B3LYP-D4 in C-PCM water, in PySCF, 7 runs (50 to 61 atoms): 621 to 1,228 s each on 16 vCPUs (AMD EPYC, Intel Xeon).", "def2-TZVPD single points in PySCF, in three functionals in SMD water, 5 runs (50 to 55 atoms): 852 to 1,727 s each on 16 vCPUs (AMD EPYC, Intel Xeon).", "def2-TZVPD single points in PySCF, in three functionals in SMD water, 3 runs (61 to 66 atoms): 846 to 1,583 s each on 32 vCPUs (AMD EPYC, Intel Xeon).", "vibrations with outer waters by B3LYP-D4 in C-PCM water, in PySCF, 14 runs (50 to 66 atoms): 1,050 to 4,209 s each on 32 vCPUs (AMD EPYC, Intel Xeon).", "a search by a learned potential (OrbMol-v2, with a cheap continuum), with single points by B3LYP-D4 in C-PCM water in PySCF (33 atoms): 767 s on 16 vCPUs (AMD EPYC).", "relaxation of the likeliest forms by B3LYP-D4 in C-PCM water, in PySCF, 2 runs (33 to 36 atoms): 1,312 to 1,685 s each on 16 vCPUs (AMD EPYC, Intel Xeon).", "a search by a learned potential (OrbMol-v2, with a cheap continuum), with single points and forces by B3LYP-D4 in C-PCM water in PySCF, 2 runs (33 to 36 atoms): 958 to 1,167 s each on 16 vCPUs (AMD EPYC).", "def2-TZVPD single points in PySCF, in four functionals in SMD water, and in ωB97M-V also in C-PCM and a vacuum, 5 runs (30 to 36 atoms): 833 to 1,821 s each on 8 vCPUs (AMD EPYC, Intel Xeon).", "vibrations by B3LYP-D4 in C-PCM water, in PySCF, 2 runs (33 to 36 atoms): 1,388 to 1,530 s each on 32 vCPUs (AMD EPYC, Intel Xeon).", "relaxation with outer waters by B3LYP-D4 in C-PCM water, in PySCF, 2 runs (66 to 72 atoms): 935 to 1,749 s each on 32 vCPUs (AMD EPYC).", "def2-TZVPD single points in PySCF, in three functionals in SMD water (72 atoms): 1,317 s on 60 vCPUs (Intel Xeon)."]}